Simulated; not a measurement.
{"formula": "Cs4U2V2O13", "space_group": "Pmmn", "property": "elastic stiffness", "method": {"name": "r²SCAN, from the stresses under strains of about 1% with the atoms relaxed, at 0 K", "program": "dft", "known_error": "In our tests of r²SCAN on semiconductors and insulators without moments, the bulk modulus was typically 6% from the measured one (167 crystals), and the shear modulus 4%, mostly too high (57)."}, "notes": ["The constants are the independent ones, in Voigt's notation, with x along a and y in the plane of a and b.", "The first three moduli are a polycrystal's, as Hill's means of Reuss's and Voigt's bounds, and they give the sound speeds and the Debye temperature. The hydrostatic bulk modulus is a single crystal's, in the limit of zero pressure. The minimum conductivity is Cahill's estimate of what vibrations alone would carry in the same solid fully disordered, at high temperature, and isn't the crystal's.", "An elastically stable crystal can still have unstable vibrations.", "The values leave out spin–orbit coupling.", "The remaining notes are on the crystal's structure and ground state.", "Where empty 5f levels set the gap, that in r²SCAN can be far narrower than a hybrid functional's, and we haven't tested it against measurement.", "With spin–orbit coupling a gap in r²SCAN is usually too narrow, so it needn't be nearer the real one than the gap without."], "caution": "The crystal's structure or ground state is in some doubt; see the notes after the results.", "structure": {"origin_choice": 2, "cell": {"a": 8.449, "b": 13.66, "c": 7.189}, "sites": [["Cs", "2a", 0.25, 0.25, 0.2309], ["Cs", "2b", 0.25, 0.75, 0.8708], ["Cs", "4e", 0.25, 0.5542, 0.4877], ["U", "4c", 0, 0, 0], ["V", "4f", 0.0413, 0.25, 0.7148], ["O", "2a", 0.25, 0.25, 0.6688], ["O", "4e", 0.25, 0.5116, 0.9548], ["O", "4f", 0.5516, 0.25, 0.5142], ["O", "8g", -0.011, 0.1481, 0.8386], ["O", "8g", 0.0322, 0.0677, 0.2204]], "relaxed_in": "r²SCAN", "starting_structure": "a measured one from the Crystallography Open Database"}, "values": {"bulk_modulus_GPa": 33.9, "shear_modulus_GPa": 18.5, "young_modulus_GPa": 47.0, "poisson_ratio": 0.27, "elastically_stable": true, "elastic_constants_GPa": {"C11": 83.0, "C12": 26.4, "C13": 20.0, "C22": 65.4, "C23": 19.4, "C33": 41.0, "C44": 15.1, "C55": 19.5, "C66": 19.0}, "density_g_per_cm3": 5.27, "hydrostatic_bulk_modulus_GPa": 32.1, "bulk_modulus_bounds_GPa": [32.1, 35.7], "shear_modulus_bounds_GPa": [18.0, 19.0], "universal_anisotropy_index": 0.37, "bulk_over_shear_modulus": 1.83, "young_moduli_along_x_y_z_GPa": [68.1, 52.3, 33.2], "linear_compressibilities_along_x_y_z_per_TPa": [5.19, 7.81, 18.2], "longitudinal_sound_speed_km_per_s": 3.33, "transverse_sound_speed_km_per_s": 1.87, "mean_sound_speed_km_per_s": 2.08, "debye_temperature_K": 230, "minimum_lattice_thermal_conductivity_W_per_m_K": 0.54}, "ground_state": {"method": "r²SCAN", "program": "dft", "energy_above_hull_meV_per_atom": 0, "magnetic_order": "none"}, "notes_on_the_results": {"notes": ["The remaining notes are on the crystal's structure and ground state.", "The ground state's band edges weren't searched for again with spin–orbit coupling, so its gap with that may be too wide."]}, "run_times": {"this_property": ["r²SCAN relaxation in a fixed cell for the elastic constants, 7 runs (42 atoms, 24 k-points): from 15 s (2 steps) to 2.2 min (6 steps) on 16 vCPUs, summing to 7.1 min."]}}